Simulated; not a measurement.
{"property": "capture of carriers at a defect's level", "host": "4H-SiC", "formula": "SiC", "space_group": "P6_3mc", "defect": "S on a site of C", "symbol": "S_C", "level": "(+2/+1)", "lies_on": "the hexagonal site of C", "series": ["Capture at the levels of S_C in 4H-SiC", "Capture at the (+2/+1) level of S_C in 4H-SiC, alone and with a neighbouring defect", "Capture at the (+2/+1) level of defects on a site of C in 4H-SiC", "Capture at the (+2/+1) level of S on a group-IV site, in several hosts"], "method": "Every value is calculated by DFT, and not measured, in our plane-wave PAW DFT code. Each is under its method's name: the screened hybrid HSE06; DD-r²SCAN, which is r²SCAN with a share of 1/ε∞ = 0.151 of unscreened exact exchange; the middle-range hybrid HISS; or plain r²SCAN, whose gap is too narrow. The cell has 160 sites, on r²SCAN's lattice, with a shifted 2×2×2 k-mesh and smooth cutoffs centred on 390 eV (HSE06, DD-r²SCAN, HISS and r²SCAN). Each charge's start came from a search of many sites, shapes and spins in r²SCAN and HSE06, on an earlier build. HSE06 relaxed those starts. To find two states that a downhill path joins, one charge's structure is then given the other charge and relaxed. Each method relaxed both states at those spins, and followed each along the line through the minima, with closed shells kept unpolarised. Lower electronic states were searched for at both minima's structures, and not at the other points. The points take a looser SCF tolerance than the default, which moved a test's energy by under 0.2 meV. Where the carrier leaves its orbital on the defect, the difference of the two curves is extended as a straight line. Levels have Kumagai and Oba's correction (Phys. Rev. B 89, 195205), and count from that method's own band edges. The ions beyond the cell are added, as a second vibration that a point charge displaces, to the relaxation energies, Huang–Rhys factors, light, barriers and cross-sections. Cross-sections follow Alkauskas, Yan and Van de Walle (Phys. Rev. B 90, 075202), on each method's anharmonic curves. All take HSE06's electron–phonon coupling with the bands within 26 meV of the edge, uncorrected for the cell's charge, and a point charge's Sommerfeld factor at HSE06's harmonic mean mass. That analysis is by our own code. There is no spin–orbit coupling, dispersion term, vibrational entropy or narrowing of the gap by vibrations.", "lab_check": {"result": "This kind missed most of the marks that were set before it was compared with measurements. Only its levels passed. The figures are HSE06's, mostly for Si, Ge and GaN, and no gate oxide or silicon nitride was checked.", "levels": "Passed in HSE06 and DD-r²SCAN, and missed in the other two. 55 of 57 were found, and missed by 0.13 eV on average (10% of the gap), and by up to 0.67. DD-r²SCAN's missed by 0.13, HISS's by 0.18 and r²SCAN's by 0.28. Differences within a host missed by 0.14 eV, which is 90% of their mean size, though those over 0.2 eV had the right sign in 93% of pairs. The only three in oxides (Ga₂O₃ and ZnO) were all about 0.4 eV too shallow (34 to 71% of their depth). HSE06's gaps of GaN and AlN are 8% too narrow, and the other hybrids' 5 to 16% too wide. Oxides' gaps may be further off.", "relaxation_energies": "Missed. 20 were too large by 0.17 eV on average (53% of the measured mean), as an offset and not a factor, and the other hybrids' were larger still. In GaN about 0.07 eV of that comes from how the measured ones are defined. Changes within a host were good to 28%, and those over 0.1 eV had the right sign in 96% of pairs. Ten phonon energies were 37% too low, largely as they leave out the ions beyond the cell.", "light": "Missed. All 16 energies were too low, by 0.45 eV on average (17%; DD-r²SCAN's missed by 12% and HISS's by 11%) and by up to 1.3 in ZnO, though changes over 0.2 eV within a host all had the right sign. Ten widths in GaN were within 11% on average, but their order was unreliable.", "cross_sections": "Missed badly. 30 of 44 got a value. The 16 that release under three times their relaxation energy were off by a median factor of 10, and by up to 10⁵. The other 14 were off by a median factor of about 6,000, and by up to 10¹⁰ or more, nearly all too low, as were all 7 at attractive centres.", "barriers": "Missed. The cross-sections' own had a value for only 11, which missed by 0.02 eV on average, or as much as their size. Of the 16 classical barriers on the curves, 8 were under 0.1 eV, and the rest were 0.12 to 2.3 eV. So a high barrier or a small cross-section here doesn't show that the real capture is slow."}, "known_error": "A random sample, of 69 levels of 25 defects, was repeated in HSE06 in a cell about twice as large, at one k-point. In gaps over 2 eV the levels moved by 0.3% of the gap on average, the relaxation energies by 1.5% of their mean and the barriers by 5% of theirs. In narrower gaps those were 1.3%, 7% and 27%, the last mostly in a few cases. Cross-sections typically moved under twofold, but at worst by over 10⁵ (in Ge). By the later, fuller set of those repeats, about one in nine distances between the minima, and one in seven Huang–Rhys factors, moved by 10% or more. Searching 26 crossings in all coordinates changed their barriers by about 20% of their mean, and lowered 5 by over 0.1 eV. In a small cell, VASP's HSE06 repeated 172 sums of the two relaxation energies to 0.3% of their mean in the wider gaps, and to 0.5% in the narrower. In one more it ended in another electronic state, and was 55% higher. A barrier that rests on an extended curve is rough. Searching 61 defects again, with three times the random moves, found a lower state at 7 of their 183 stable charges (4%).", "definitions": "Q is the mass-weighted distance along the straight line from the higher charge's minimum (x = 0) to the lower's (x = 1). A charge's relaxation energy is its energy at the other's structure above its own minimum. Its phonon energy is from the cell's curvature along Q about that minimum, and its Huang–Rhys factor counts the phonons in its relaxation. A barrier on the curves is the least classical energy at which the two states meet, with the carrier at its band's edge. Tunnelling or a crossing off the line can make a real activation energy far lower, and a repulsive centre's field adds to it. Marcus's is (released − λ)²/4λ, for the mean relaxation energy λ, where the two are within twofold. A capture is inverted if it releases more than the final charge's relaxation energy. Light's energies are vertical ones, between the level and that band's edge. They're given where they lie in the gap and both charges keep the carrier on the defect, and don't show that it glows. A width is at half height, for a Gaussian. It takes one vibration along the line for all those in the cell, and so is narrower than they would give wherever soft and stiff ones both take part. A cross-section is for direct capture by many phonons alone, into one final structure, and is the coefficient over √(3kT/m), with the density-of-states mass. It leaves out capture through excited or hydrogen-like states, other vibrations, Auger capture and light, so a real one can be far larger. The carrier is taken to be in its band, though many oxides trap holes by themselves. A host's atom between the sites, with an empty site beside it, has sometimes just swung aside by about 1 Å, with its bonds whole. A small v is a vacancy.", "band_gap_eV": {"HSE06": 3.14, "DD-r²SCAN": 3.5, "HISS": 3.68, "r²SCAN": 2.61}, "level_above_valence_band_eV": {"HSE06": 2.59, "DD-r²SCAN": 2.68, "HISS": 2.99, "r²SCAN": 2.09}, "distance_between_the_minima_u½Å": {"HSE06": 1.26, "DD-r²SCAN": 1.38, "HISS": 1.4, "r²SCAN": 1.26}, "longest_move_of_an_atom_Å": {"HSE06": 0.2, "DD-r²SCAN": 0.22, "HISS": 0.23, "r²SCAN": 0.2}, "part_of_each_relaxation_energy_from_ions_beyond_the_cell_eV": 0.09, "states": [{"charge": 2, "net_spin_μB": 0, "structure_in_HSE06": "One S lies on a 4-fold site of C, with 4 Si at 2.18 to 2.20 Å.", "relaxation_energy_eV": {"HSE06": 0.61, "DD-r²SCAN": 0.75, "HISS": 0.79, "r²SCAN": 0.62}, "phonon_energy_meV": {"HSE06": 54, "DD-r²SCAN": 56, "HISS": 57, "r²SCAN": 54}, "Huang_Rhys_factor": {"HSE06": 10.0, "DD-r²SCAN": 13.0, "HISS": 13.0, "r²SCAN": 10.0}}, {"charge": 1, "net_spin_μB": 1, "structure_in_HSE06": "One S lies on a 4-fold site of C, with 4 Si at 2.17 to 2.33 Å.", "relaxation_is_a_rough_one_from_an_extended_curve_in": "HSE06, DD-r²SCAN, HISS and r²SCAN", "relaxation_energy_eV": {"HSE06": 0.26, "DD-r²SCAN": 0.43, "HISS": 0.4, "r²SCAN": 0.29}, "phonon_energy_meV": {"HSE06": 40, "DD-r²SCAN": 46, "HISS": 46, "r²SCAN": 41}, "Huang_Rhys_factor": {"HSE06": 5.1, "DD-r²SCAN": 8.2, "HISS": 7.4, "r²SCAN": 5.6}}], "electron_capture": {"reaction": "S_C(+2) + e⁻ → S_C(+1)", "centre": "attractive", "energy_released_eV": {"HSE06": 0.55, "DD-r²SCAN": 0.82, "HISS": 0.69, "r²SCAN": 0.51}, "barrier_rests_on_an_extended_curve_in": "HSE06, DD-r²SCAN, HISS and r²SCAN", "barrier_on_the_curves_eV": {"HISS": 0.09, "r²SCAN": 0.07}, "Marcus's_barrier_eV": {"DD-r²SCAN": 0.02, "HISS": 0.0}, "absorbed_light_that_frees_the_carrier_eV": {"HSE06": 1.17, "DD-r²SCAN": 1.57, "HISS": 1.48, "r²SCAN": 1.13}, "doubts_on_the_cross_section": "A value over 1.2e-13 cm² passes what s-wave scattering allows at 300 K, so it only shows that the capture is very fast.", "direct_multiphonon_cross_section_at_300_K_cm²": {"HSE06": 1.8e-13, "DD-r²SCAN": 1.2e-13, "HISS": 2.7e-13, "r²SCAN": 3.5e-13}, "its_range_among_the_hybrids_in_decades": 0.4, "in_HSE06": {"coupling_eV_per_u½Å": 0.12, "coupling_taken_at": "S_C(+1)", "Sommerfeld_factor_at_300_K": 19.0, "coefficient_at_300_K_cm³_per_s": 3.6e-06, "cross_section_cm²": {"150 K": 3.3e-13, "450 K": 1.4e-13}, "its_activation_energy_near_300_K_eV": -0.02}}, "hole_capture": {"reaction": "S_C(+1) + h⁺ → S_C(+2)", "centre": "repulsive", "energy_released_eV": {"HSE06": 2.59, "DD-r²SCAN": 2.68, "HISS": 2.99, "r²SCAN": 2.09}, "Marcus's_barrier_eV": {"DD-r²SCAN": 1.85, "HISS": 2.42}, "emitted_light_eV": {"HSE06": 1.97, "DD-r²SCAN": 1.93, "HISS": 2.2, "r²SCAN": 1.48}, "its_width_at_0_K_eV": {"HSE06": 0.5, "DD-r²SCAN": 0.53, "HISS": 0.54, "r²SCAN": 0.5}, "doubts_on_the_cross_section": "In HSE06 the capture releases over three times its relaxation energy, where one vibration gives far too little, and other routes usually take over.", "direct_multiphonon_cross_section_at_300_K_cm²": {"HSE06": "under 1e-24", "DD-r²SCAN": "under 1e-24", "HISS": "under 1e-24", "r²SCAN": "under 1e-24"}, "in_HSE06": {"coupling_eV_per_u½Å": 0.0063, "coupling_taken_at": "S_C(+1)", "Sommerfeld_factor_at_300_K": 0.0028}}, "agreement_between_methods": {"the_level_lies": {"in the gap's upper half": "HSE06, DD-r²SCAN, HISS and r²SCAN"}, "the_lower_barrier_on_the_curves_is": {"the electron's": "HSE06, DD-r²SCAN, HISS and r²SCAN"}, "the_electron's_capture_is": {"inverted": "HSE06, DD-r²SCAN, HISS and r²SCAN"}, "the_hole's_capture_is": {"inverted": "HSE06, DD-r²SCAN, HISS and r²SCAN"}, "range_of_λ_among_the_hybrids_as_percent_of_its_mean": 29}, "atoms_in_HSE06": {"orbital_that_takes_the_carrier": "By Löwdin's projections at x = 0.5 and one k-point, which can make like atoms differ, it has 19% on Si1 (mostly p), and 22% on the half of the atoms that is furthest from the defect.", "bonds_and_near_distances_that_change_most_Å_from_+2_to_+1": ["Si1–S1 2.182 → 2.331", "Si9–C4 1.876 → 1.904", "Si7–C2 1.865 → 1.891", "Si8–C3 1.863 → 1.889", "C1–Si6 1.897 → 1.873", "C1–Si5 1.897 → 1.873"], "columns": "atom | place at x = 0, in Å from the defect's middle | move to x = 1, in Å | moments at x = 0 and 1, in μB | Bader charges likewise", "nearest_atoms": ["S1 | 0.00 0.00 0.00 | 0.00 0.05 0.02 | 0.00 0.03 | -1.62 -1.60", "Si1 | 0.00 2.06 0.73 | 0.00 0.19 0.07 | 0.00 0.21 | 2.85 2.54", "Si4 | 0.00 0.00 -2.20 | 0.00 0.00 0.04 | 0.00 0.00 | 2.84 2.84", "C1 | 0.00 1.79 2.55 | 0.00 -0.02 0.03 | 0.00 0.03 | -2.85 -2.91", "Si5 | -1.55 0.90 3.16 | 0.01 -0.01 0.00 | 0.00 0.02 | 2.86 2.86", "Si6 | 1.56 0.90 3.16 | -0.01 -0.01 0.00 | 0.00 0.02 | 2.86 2.86", "Si7 | -1.55 4.48 0.63 | 0.03 -0.02 0.01 | 0.00 0.06 | 2.87 2.84", "Si8 | 1.56 4.49 0.63 | -0.02 -0.02 0.01 | 0.00 0.06 | 2.87 2.85", "Si9 | 0.00 3.59 3.18 | 0.00 -0.01 -0.04 | 0.00 0.07 | 2.85 2.83", "C2 | -3.08 5.33 0.00 | 0.01 0.00 0.00 | 0.00 0.01 | -2.86 -2.86", "C3 | 3.08 5.34 0.00 | -0.01 0.00 0.00 | 0.00 0.01 | -2.85 -2.85", "C4 | 0.00 3.56 5.06 | 0.00 0.00 -0.01 | 0.00 0.01 | -2.85 -2.85"]}, "curves_in_HSE06": {"columns": "x | Q in u½Å | the cell's energy in eV above its own minimum, of S_C(+2) | of S_C(+1). Brackets mark a point that the curve leaves out, as one charge's electrons are changing their state there or before it, and a dash one that wasn't obtained.", "points": ["-2.02 | -2.55 | 2.620 | (2.729)", "-1.52 | -1.91 | 1.416 | (1.555)", "-1.02 | -1.28 | 0.613 | (0.774)", "-0.51 | -0.64 | 0.148 | (0.316)", "0.00 | 0.00 | 0.000 | (0.142)", "0.25 | 0.32 | 0.034 | 0.098", "0.50 | 0.63 | 0.135 | 0.055", "0.75 | 0.95 | 0.299 | 0.016", "1.00 | 1.26 | 0.526 | 0.000", "1.76 | 2.22 | 1.574 | 0.223", "2.21 | 2.79 | 2.451 | 0.626", "2.74 | 3.46 | 3.734 | 1.419", "3.28 | 4.14 | 5.328 | 2.618"]}, "host_crystal": {"primitive_cell_Å": ["3.0779 0.0000 0.0000", "-1.5390 2.6655 0.0000", "0.0000 0.0000 10.0772"], "supercell_matrix": [[0, 4, 0], [2, -1, -1], [-5, -2, 0]], "nearest_image_Å": 12.3, "means_over_directions_in_r²SCAN": {"optical_permittivity": 6.64, "static_permittivity": 10.0, "mean_longitudinal_optical_phonon_meV": 121}, "masses_of_one_band_and_valley_in_HSE06": {"electron": {"density_of_states": 0.35, "harmonic_mean": 0.34}, "hole": {"density_of_states": 1.6, "harmonic_mean": 0.68}}}, "run_times": ["HSE06 relaxation and search for lower electronic states in our DFT code, 3 runs (160 atoms): 20 to 27 s each on one H200.", "HSE06 in our DFT code: both charges' relaxations, the points of both curves, and the searches for lower electronic states (160 atoms): 161 s on one H100.", "HSE06 relaxation of the perfect supercell, and band edges in the primitive cell, in our DFT code (160 atoms): 12 s on one H200.", "HSE06 electron–phonon couplings with the band edges in our DFT code (160 atoms): 70 s on one H200.", "DD-r²SCAN in our DFT code: both charges' relaxations, the points of both curves, and the searches for lower electronic states (160 atoms): 198 s on one H200.", "DD-r²SCAN relaxation of the perfect supercell, and band edges in the primitive cell, in our DFT code (160 atoms): 15 s on one H100.", "HISS in our DFT code: both charges' relaxations, the points of both curves, and the searches for lower electronic states (160 atoms): 257 s on one H200.", "HISS relaxation of the perfect supercell, and band edges in the primitive cell, in our DFT code (160 atoms): 33 s on one H200.", "r²SCAN in our DFT code: both charges' relaxations, the points of both curves, and the searches for lower electronic states (160 atoms): 395 s on 32 vCPUs (AMD EPYC).", "r²SCAN relaxation of the perfect supercell, and band edges in the primitive cell, in our DFT code (160 atoms): 17 s on 32 vCPUs (AMD EPYC)."]}